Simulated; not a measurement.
{"formula": "C12H11N3O3", "space_group": "P-1", "property": "effective masses", "method": {"name": "r²SCAN+rVV10 without spin–orbit coupling or phonons, as the bare bands' conductivity masses, averaged over each edge's carriers at 300 K", "program": "The DFT code and BoltzTraP2 26.3.1", "known_error": "We have no test on crystals of molecules or on bands as narrow as its electrons', whose masses depend strongly on the functional, and whose real carriers often hop as small polarons."}, "notes": ["A carrier's mass is the harmonic mean over directions.", "The distance to the next band is the least at one k-point, among the states within 0.1 eV of the edge.", "Coordinates of k are in the reciprocal axes of the conventional cell.", "The remaining notes are on the crystal's structure and ground state.", "In a crystal of molecules, the gap in r²SCAN+rVV10 was typically 35 to 45% narrower than by G₀W₀ in our tests."], "structure": {"cell": {"a": 8.097, "b": 8.431, "c": 8.766, "alpha": 96.59, "beta": 96.66, "gamma": 108.92}, "sites": [["C", "2i", 0.0113, 0.0312, 0.2817], ["C", "2i", 0.0155, 0.1917, 0.9321], ["C", "2i", 0.055, 0.6747, 0.4297], ["C", "2i", 0.0698, 0.456, 0.6965], ["C", "2i", 0.0943, 0.1018, 0.8379], ["C", "2i", 0.1663, 0.8488, 0.0937], ["C", "2i", 0.1943, 0.0712, 0.3063], ["C", "2i", 0.2456, 0.6998, 0.4585], ["C", "2i", 0.27, 0.9796, 0.213], ["C", "2i", 0.2804, 0.1446, 0.8613], ["C", "2i", 0.3231, 0.591, 0.3646], ["C", "2i", 0.3604, 0.5728, 0.8304], ["H", "2i", 0.0968, 0.2929, 0.0247], ["H", "2i", 0.2073, 0.9057, 0.6487], ["H", "2i", 0.227, 0.7788, 0.0213], ["H", "2i", 0.2752, 0.1713, 0.3997], ["H", "2i", 0.2999, 0.6019, 0.2417], ["H", "2i", 0.2592, 0.4576, 0.3738], ["H", "2i", 0.3184, 0.5474, 0.9415], ["H", "2i", 0.3729, 0.7028, 0.8173], ["H", "2i", 0.4119, 0.0097, 0.2344], ["H", "2i", 0.4647, 0.6325, 0.4071], ["H", "2i", 0.4852, 0.5522, 0.8238], ["O", "2i", 0.0294, 0.5549, 0.784], ["O", "2i", 0.236, 0.4546, 0.7047], ["O", "2i", 0.3426, 0.8132, 0.5646], ["N", "2i", 0.02, 0.2367, 0.4863], ["N", "2i", 0.0727, 0.8828, 0.6276], ["N", "2i", 0.4325, 0.1783, 0.8787]], "relaxed_in": "r²SCAN+rVV10", "starting_structure": "a measured one from the Crystallography Open Database"}, "values": {"electron_mass_mₑ": 7.0, "electron_masses_by_direction_mₑ": {"at 5° from b": 3.3, "at 15° from c": 12, "at 16° from the normal to the bc plane": 23}, "electron_density_of_states_mass_mₑ": 6.4, "effective_density_of_conduction_states_at_300_K_per_cm3": 4e+20, "conduction_bottom_at": "zone-boundary point k = (0, 0.5, 0)", "distance_to_the_next_conduction_band_eV": 0.15, "hole_mass_mₑ": 2.8, "hole_masses_by_direction_mₑ": {"at 11° from [011]": 1.1, "at 15° from [01−1]": 6.8, "at 7° from the normal to the bc plane": 21}, "hole_density_of_states_mass_mₑ": 4.1, "effective_density_of_valence_states_at_300_K_per_cm3": 2.1e+20, "valence_top_at": "zone-boundary point k = (0.5, −0.5, 0)", "distance_to_the_next_valence_band_eV": 0.25}, "ground_state": {"method": "r²SCAN+rVV10", "program": "dft", "energy_above_hull_meV_per_atom": 288, "magnetic_order": "none"}, "notes_on_the_results": {"notes": ["The remaining notes are on the crystal's structure and ground state.", "Its volume ends 9% smaller and its cell's c ends 6% shorter than in the measured structure from which it began. The calculation leaves out thermal and zero-point expansion."]}, "run_times": {"this_property": ["r²SCAN+rVV10 single point with band energies, 5 runs (58 atoms, 18 k-points): from 9 s (bands at 61 k-points) to 79 s (bands at 320 k-points) on 16 vCPUs, summing to 4.3 min.", "BoltzTraP2, band interpolation and Boltzmann transport (58 atoms, 5 bands, 456 irreducible k-points): 5 s on 4 vCPUs (AMD EPYC).", "Together these used 69 vCPU-minutes."]}}